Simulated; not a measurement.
{"what": "The passage of one Co atom through monolayer 1H-WSe₂ with two Se vacancies, one in each face and as close as they can be.", "series": ["Metals through monolayer 1H-WSe₂ with two Se vacancies, one in each face and as close as they can be (the metal changes)", "Co through openings in monolayer 1H-WSe₂ (the opening changes)", "Co through sheets with two chalcogen vacancies, one in each face and as close as they can be (the sheet changes)"], "method": "Plane-wave PAW DFT in our DFT code, with a smooth cutoff about 510 eV, Gaussian smearing of 0.01 eV, a dipole correction and a search for lower electronic states at each minimum and top. Structures, and every value that names no other method, are from r²SCAN+rVV10 on Γ alone, at its own lattice constant. The values of HSE06+rVV10, rev-vdW-DF2, RPBE are single points at those structures, and not their own minima or saddles. HSE06's rVV10 has our DFT code's own fitted damping. RPBE has no dispersion. Each value under energies includes the change that r²SCAN+rVV10 gave on a Γ-centred 3×3 k-mesh. The periodic cell is neutral, with one guest, and the sheet free-standing, with no substrate, metal film or field. Energies are static, with no zero-point or thermal terms, and with collinear spin and no spin–orbit coupling.", "search": "The learned potential PET-MAD-S 1.6 proposed the structures: it dropped the atom on up to ten spots of each face (or of one, where they're alike) and put it at 16 random places in the sheet, all within 2.5 Å of the defect's middle, and relaxed 14 ways through, of which 1 had its minima relaxed in DFT. The minima and tops given here were then relaxed in r²SCAN+rVV10, with every atom free and the cell fixed, the tops by a climbing elastic band. The atom was also dropped into the widest channel in r²SCAN+rVV10 itself. The path is the lowest over all those hops, which may be joined through copies by symmetry. Hops that looked far lower than the highest weren't climbed. No path was tried on which the atom stays behind in place of one of the sheet's, so a lower route may exist. The landings and the path were chosen on the coarser k-mesh. In choosing the deepest minimum, one more within 0.15 eV of the lowest was also compared on the finer one.", "lab_check": "The barriers are unchecked, as we found no measured one for a metal's passage through a known opening. Against related measurements, mostly on supported sheets or bulk crystals, r²SCAN+rVV10 missed two of our marks. Taking a top under the free atom's energy plus 0.3 eV as passable, it gave 4 of 5 reported outcomes (3 of them inferred with DFT's help), but not the only one that was blocked, Au at bilayer silica. For K on graphene it gave a binding 46% (0.46 eV) stronger, and a height just over 7% lower, than those on graphite, against marks of 25% and 7%. It met our marks on 6 bond lengths in graphene's holes (1.2% off on average; 4 are EXAFS fits of N-doped carbon powders) and on adatoms' sites and magnetism (5 of 6 right, but not Co's site).", "known_errors": "The search can miss a lower path or minimum. A second one, with other random starts and twice the effort, moved 5 of 58 random cases' barriers by over 0.1 eV: one down by 0.4 eV (53%), and four up by 8 to 14%. Another learned potential led DFT to a barrier over 0.1 eV lower in 2 of 27 (by 4 to 5%), and to such a deeper minimum in 1 of 28 (by 7% of its binding). Cells about twice as large moved 10 barriers by 0.05 eV on average (1.5% of their mean, but 45% of the smallest), and their binding energies by up to 7%, though the cases that depend most on the k-mesh weren't among them. In 4 cases VASP, on the same structures, differed by up to 0.02 eV in the barrier (at most 8%) and up to 0.13 eV in the binding energy (29% of that one).", "definitions": "A minimum counts if the guest has pulled none of the sheet's atoms from its place and lies within 3.3 Å of the defect's axis, or else only where no other was found. A landing is the lowest such one that an atom dropped from that side relaxed into, which can lie within the sheet, or at which the proposed paths stopped at over 2.2 Å from the middle on that side, if the way from there has the same top. A barrier is the path's top over that landing, so it leaves out the energy to get away again afterwards. The binding energy is the free atom's and the empty sheet's, less that of the deepest minimum that counts, which needn't lie on the path. A height is over the sheet's middle plane, as that lies about the atom. The solid metal is hcp Co.", "empty_sheet": {"cell": "W27Se52", "unstrained_lattice_constant_A": 3.299, "faces_are_alike": true, "widest_straight_channel_radius_to_the_nuclei_A": 1.79, "cell_moment_muB": {"r²SCAN+rVV10": 0.0, "HSE06+rVV10": 0.0, "rev-vdW-DF2": 0.0, "RPBE": 0.0}, "highest_filled_and_lowest_empty_level_from_the_upper_vacuum_eV": {"r²SCAN+rVV10": [-5.39, -4.09], "HSE06+rVV10": [-5.62, -3.93]}, "about": "This is the lowest form that was found from starts near the plain cut. One whose atoms have hopped to other sites could be lower.", "largest_move_as_the_opening_relaxed_A": 0.29}, "free_atom_moment_muB": {"r²SCAN+rVV10": 3.0, "HSE06+rVV10": 3.0, "rev-vdW-DF2": 3.0, "RPBE": 3.0}, "energies": {"barrier_from_above_eV": {"r²SCAN+rVV10": 1.48, "HSE06+rVV10": 2.06, "rev-vdW-DF2": 1.29, "RPBE": 1.68}, "binding_energy_eV": {"r²SCAN+rVV10": 3.37, "HSE06+rVV10": 2.77, "rev-vdW-DF2": 3.6, "RPBE": 2.81}, "top_over_the_free_atom_eV": {"r²SCAN+rVV10": -1.89, "HSE06+rVV10": -0.71, "rev-vdW-DF2": -2.31, "RPBE": -1.13}, "deepest_minimum_over_the_solid_metal_eV": {"r²SCAN+rVV10": 1.52}, "top_over_the_solid_metal_eV": {"r²SCAN+rVV10": 3.01}, "deepest_minimum_over_an_adatom_on_the_perfect_sheet_eV": {"r²SCAN+rVV10": -1.66, "HSE06+rVV10": -1.98, "rev-vdW-DF2": -1.53, "RPBE": -1.51}, "top_over_an_adatom_on_the_perfect_sheet_eV": {"r²SCAN+rVV10": -0.18, "HSE06+rVV10": 0.08, "rev-vdW-DF2": -0.24, "RPBE": 0.17}}, "agreement": {"barrier_from_above": "The 4 functionals span 0.77 eV (52% of r²SCAN+rVV10's value), and agree on the sign.", "binding_energy": "The 4 functionals span 0.83 eV (25% of r²SCAN+rVV10's value), and agree on the sign.", "top_over_the_free_atom": "The 4 functionals span 1.60 eV (85% of r²SCAN+rVV10's value), and agree on the sign."}, "rates": {"about": "log₁₀ of the passages a second of an atom at the upper landing, by Arrhenius's law with an assumed, and not calculated, attempt frequency of 10¹³ per second. It leaves out getting away on the far side, and the atom's leaving by easier ways.", "at_100_C": {"r²SCAN+rVV10": -7.0, "HSE06+rVV10": -14.8, "rev-vdW-DF2": -4.4, "RPBE": -9.7, "spread_in_decades": 10.4}, "at_400_C": {"r²SCAN+rVV10": 1.9, "HSE06+rVV10": -2.4, "rev-vdW-DF2": 3.3, "RPBE": 0.4, "spread_in_decades": 5.8}}, "landing_from_above": {"height_A": 1.84, "nearest_neighbours_A": {"W": [2.45, 2.52, 2.52]}, "guest_hirshfeld_moment_muB": 1.57, "guest_bader_charge_e": 0.12, "largest_move_of_a_sheet_atom_A": 0.11, "cell_moment_muB": {"r²SCAN+rVV10": 1.0, "HSE06+rVV10": 1.0, "rev-vdW-DF2": 1.0, "RPBE": 1.0}, "highest_filled_and_lowest_empty_level_from_the_upper_vacuum_eV": {"r²SCAN+rVV10": [-4.87, -4.01], "HSE06+rVV10": [-5.15, -3.84]}}, "top_of_the_path": {"height_A": 0.0, "nearest_neighbours_A": {"W": [2.21, 2.21, 2.21]}, "guest_hirshfeld_moment_muB": 1.19, "guest_bader_charge_e": -0.46, "sheet_bonds_opened": ["W–W from 2.80 to 3.82 Å", "W–W from 2.80 to 3.82 Å", "W–W from 2.81 to 3.82 Å"], "largest_move_of_a_sheet_atom_A": 0.59, "cell_moment_muB": {"r²SCAN+rVV10": 1.0, "HSE06+rVV10": 1.0, "rev-vdW-DF2": 1.0, "RPBE": 1.0}, "highest_filled_and_lowest_empty_level_from_the_upper_vacuum_eV": {"r²SCAN+rVV10": [-5.11, -4.51], "HSE06+rVV10": [-5.35, -4.19]}, "energy_of_bending_the_sheet_alone_eV": 3.56}, "path": {"about": "From above to below, in r²SCAN+rVV10, without the finer mesh. Energies count from the landing from above, and the images' include the smearing's entropy.", "steps": [{"minimum_eV": 0.0, "height_A": 1.84, "nearest_neighbours_A": {"W": [2.45, 2.52, 2.52]}}, {"hop": "climbed", "top_eV": 1.5, "images_height_A": [1.84, 1.32, 0.61, 0.0, -0.86, -1.46, -1.9], "images_eV": [0.0, 0.73, 1.15, 1.5, 1.17, 0.48, 0.04], "images_cell_moment_muB": [1.0, 1.0, 1.0, 1.0, 1.0, 1.0, 3.0]}, {"minimum_eV": 0.0, "height_A": -1.84, "nearest_neighbours_A": {"W": [2.45, 2.52, 2.52]}}], "crosses_this_far_from_the_axis_A": 0.0}, "structures": {"about": "Cartesian positions in Å, from r²SCAN+rVV10, of the guest and of 24 of the sheet's atoms about its way.", "cell": [[14.846, 8.572, 0.0], [-14.846, 8.572, 0.0], [0.0, 0.0, 17.0]], "empty": ["W 3.25 -1.87 0.00", "W 1.40 0.81 0.00", "Se 3.16 0.02 1.65", "Se 3.16 0.02 -1.65", "W 4.89 0.95 0.00", "W -1.40 0.81 0.00", "W -3.27 3.76 0.00", "Se -1.59 2.73 1.65", "Se -1.59 2.73 -1.65", "W 0.00 3.75 0.00", "Se 1.59 2.73 1.65", "Se 1.59 2.73 -1.65", "W 3.27 3.76 0.00", "W -1.62 -4.71 0.00", "W -3.25 -1.87 0.00", "Se -1.56 -2.74 1.65", "Se -1.56 -2.74 -1.65", "W 1.62 -4.71 0.00", "W 0.00 -1.62 0.00", "Se 1.56 -2.74 1.65", "Se 1.56 -2.74 -1.65", "W -4.89 0.95 0.00", "Se -3.16 0.02 1.65", "Se -3.16 0.02 -1.65"], "landing_from_above": ["Co 0.03 0.01 1.85", "W 3.26 -1.90 0.00", "W 1.44 0.83 0.02", "Se 3.18 0.00 1.67", "Se 3.18 0.00 -1.65", "W 4.89 0.95 0.00", "W -1.46 0.89 0.01", "W -3.28 3.78 0.00", "Se -1.62 2.78 1.67", "Se -1.60 2.77 -1.67", "W -0.01 3.77 0.00", "Se 1.59 2.76 1.66", "Se 1.59 2.75 -1.65", "W 3.27 3.77 0.00", "W -1.62 -4.72 0.00", "W -3.24 -1.87 0.01", "Se -1.57 -2.77 1.67", "Se -1.58 -2.76 -1.66", "W 1.63 -4.73 -0.01", "W 0.04 -1.72 0.01", "Se 1.60 -2.79 1.67", "Se 1.60 -2.78 -1.67", "W -4.90 0.95 0.00", "Se -3.18 0.03 1.67", "Se -3.18 0.01 -1.66"], "top_of_the_path": ["Co 0.00 0.00 0.00", "W 3.23 -1.86 0.00", "W 1.91 1.10 0.00", "Se 3.33 0.00 1.72", "Se 3.33 0.00 -1.72", "W 4.99 0.93 0.00", "W -1.91 1.10 0.00", "W -3.29 3.85 0.00", "Se -1.67 2.88 1.72", "Se -1.67 2.88 -1.72", "W 0.00 3.73 0.00", "Se 1.67 2.88 1.72", "Se 1.67 2.88 -1.72", "W 3.29 3.85 0.00", "W -1.69 -4.78 0.00", "W -3.23 -1.86 0.00", "Se -1.66 -2.88 1.72", "Se -1.66 -2.88 -1.72", "W 1.69 -4.78 0.00", "W 0.00 -2.21 0.00", "Se 1.66 -2.88 1.72", "Se 1.66 -2.88 -1.72", "W -4.99 0.93 0.00", "Se -3.33 0.00 1.72", "Se -3.33 0.00 -1.72"]}, "run_times": ["relaxation with r²SCAN+rVV10 in our DFT code (3 atoms): 8 s on 8 vCPUs (AMD EPYC).", "starting structures, relaxed by the learned potential PET-MAD-S 1.6 (79 atoms): 44 s on 4 vCPUs (AMD EPYC).", "r²SCAN+rVV10 relaxations in our DFT code, with searches for lower electronic states, 19 runs (79 to 80 atoms): 139 to 1,740 s each on 16 vCPUs (AMD EPYC).", "a search for resting places and paths, by the learned potential PET-MAD-S 1.6 (80 atoms): 769 s on 8 vCPUs (Intel Xeon).", "r²SCAN+rVV10 climbing elastic band in our DFT code, with a search for lower electronic states at its top (80 atoms): 2,149 s on 16 vCPUs (AMD EPYC).", "single points in our DFT code, with searches for lower electronic states, by r²SCAN+rVV10, rev-vdW-DF2, RPBE, 5 runs (1 to 80 atoms): 174 to 2,505 s each on 16 vCPUs (AMD EPYC, Intel Xeon).", "HSE06+rVV10 single point in our DFT code, started from r²SCAN+rVV10's, with searches for lower electronic states, 4 runs (1 to 80 atoms): 36 to 49 s each on one H200.", "single points in our DFT code, with searches for lower electronic states, by r²SCAN+rVV10 (79 atoms): 572 s on 16 vCPUs (AMD EPYC).", "r²SCAN+rVV10 relaxation of the solid metal in our DFT code (2 atoms): 12 s on 8 vCPUs (AMD EPYC)."]}